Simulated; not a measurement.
{"formula": "CaPdP2O7", "space_group": "Imma", "property": "point defect", "of": {"defect": "C on O's site", "site": ["O", "16j", 0.2192, 0.1374, 0.4434]}, "method": {"name": "r²SCAN supercell at one k-point, searched from several starting structures in PBEsol, corrected for its size, and set against HSE06's band edges", "program": "VASP 6.6.1, with our DFT code for the band edges and the permittivity, and pydefect 0.10.1 for the correction", "known_error": "Twenty-four acceptors' levels were 0.26 eV from measured ones on average, and mostly too deep; formation energies were 0.5 eV off for Schottky and Frenkel pairs, nearly all in halides, and a like calculation of neutral oxygen vacancies was 0.8 eV off."}, "notes": ["Charges from 0 to −2 were calculated, in a supercell of 110 atoms whose images lie 11.5 Å apart. There, at one mean-value k-point, away from Γ, VASP relaxed nine defect structures with PBEsol, and then, with r²SCAN, the best at each charge that the defect held. A relaxation stops, often at its first step in the second functional, once it is predicted to gain under 4 meV more in the first or 8 meV in the second, and that gain is counted. One that runs out of steps may have up to 50 meV left. The size correction (after Kumagai and Oba) uses a static permittivity of 6.6 to 15.7 by axis. Of three sites it is on the one that is lowest at a charge of −2, by 1.09 and 2.38 eV in PBEsol. Its other charges were started only there, and on another site its levels may differ.", "O₂ is taken as no richer than at 1000 K and 1 bar, and all else is at 0 K.", "Only the nearest neighbours are listed, so longer bonds may be left out."], "caution": "The crystal's structure or ground state is in some doubt; see the notes after the results.", "values": {"host_band_gap_eV": 2.37, "stable_charges": [0, -1], "further_charges_may_be_stable": true, "transition_levels": [{"charges": "0/-1", "above_valence_band_eV": 1.57, "below_conduction_band_eV": 0.81}], "formation_energy_with_fermi_level_at_valence_band_top_eV": {"0": 6.58, "-1": 8.14}, "formation_energy_with_fermi_level_in_mid_gap_eV": 6.58, "growth_for_these_energies": {"favours_the_defect": "most", "chemical_potentials_from_elements_at_0_K_eV": {"C": -1.46, "O": -1.32}, "in_equilibrium_with": ["elemental Pd", "solid CaP₂O₆", "solid CO₂ from the Materials Project"]}, "unpaired_electrons": {"0": 0, "-1": 1}, "capture_of_a_carrier": {"charge_before": -1, "captures": "hole", "zero_phonon_line_eV": 1.57, "relaxation_energy_eV": 0.73, "mean_phonon_energy_meV": 77, "huang_rhys_factor": 9.6, "classical_barrier_to_nonradiative_capture_eV": 0.24, "emission_peak_if_radiative_eV": 0.83, "emission_width_at_300_K_eV": 0.59}}, "structure": {"cell": {"a": 5.873, "b": 12.963, "c": 7.26}, "sites": [["Ca", "4a", 0, 0, 0], ["Pd", "4c", 0.25, 0.25, 0.25], ["P", "8h", 0, 0.1398, 0.5616], ["O", "4e", 0, 0.25, 0.6632], ["O", "8h", 0, 0.0574, 0.7031], ["O", "16j", 0.2192, 0.1374, 0.4434]], "relaxed_in": "r²SCAN", "starting_structure": "a calculated one from the Materials Cloud three-dimensional crystals database, as copied in the data set Massive Atomic Diversity"}, "ground_state": {"method": "r²SCAN", "program": "our DFT code", "energy_above_hull_meV_per_atom": 0, "magnetic_order": "none"}, "notes_on_the_results": {"notes": ["Aligned by the mean electrostatic potential, HSE06's valence-band top lies 0.99 eV below r²SCAN's, and its conduction-band bottom 0.66 eV above r²SCAN's, whose gap is 0.72 eV with the supercell's settings. Unless it is said below, a deep level stays put while those edges move, so its depth changes by that edge's shift.", "At a charge of −1, with one unpaired electron and 68% of the atoms' spin on one C, it has 1 P at 1.73 Å, 1 Pd at 1.94 Å and 1 Ca at 2.46 Å, where O had 1 P at 1.55 Å, 1 Pd at 2.03 Å and 1 Ca at 2.46 Å. At a charge of 0, it has 1 P at 1.80 Å, 1 Pd at 1.84 Å and 1 Ca at 2.61 Å, where O had 1 P at 1.55 Å, 1 Pd at 2.03 Å and 1 Ca at 2.46 Å.", "At a charge of −1 the defect can capture a hole from the valence-band top, which frees 1.57 eV. The atoms then move, by 1.9 amu^½ Å in mass-weighted distance, and give 0.73 eV to phonons, so the emission peaks at 0.83 eV. Of that relaxation, 0.31 eV is the correction for the cell's size, mostly for the ions' polarisation beyond it. The motion and its forces are only those within the cell. By the forces that set off that motion, the phonons' mean energy is 77 meV, and so the Huang–Rhys factor is 9.6. That makes the band 0.56 eV wide at half its height in the cold, and 0.59 eV at 300 K. The two states' parabolas cross 0.24 eV up, which is the classical barrier to capture without light. Any error in HSE06's gap passes into these energies. Stiff modes rule the phonons' mean energy, so the Huang–Rhys factor is a lower bound. In our tests in GaN, this method's emission peaks were 0.15 to 0.9 eV too low.", "No run was made at a positive charge, since the search stops where PBEsol shows no level of the defect's own for more holes, so such a state isn't ruled out.", "The remaining notes are on the crystal's structure and ground state.", "In our tests on compounds of Rh, Ir, Pd, Pt or Au with oxygen or a halogen, so narrow a gap in r²SCAN was typically 45 to 65% narrower than HSE06's, which may itself be too wide."]}, "run_times": {"this_property": ["Our DFT code, r²SCAN single point (22 atoms, 32 k-points): 9 s on 4 vCPUs (AMD EPYC).", "Our DFT code, HSE06 single point with band energies (22 atoms, 75 k-points, bands at 2 k-points): 2.6 min on 16 vCPUs (AMD EPYC).", "Our DFT code, r²SCAN single point with band energies (22 atoms, 75 k-points, bands at 4 k-points): 14 s on 4 vCPUs (AMD EPYC).", "Our DFT code, r²SCAN DFPT Γ-point phonons, permittivity and Born charges with their ground state (22 atoms, 135 k-points, further k-points of its own for the field's response): 3.1 min on 16 vCPUs (AMD EPYC).", "pydefect, finite-size charge corrections, 8 runs: 2 to 3 s each on 4 vCPUs, summing to 20 s.", "Its runs, timed or not, include those on the perfect crystal, and any on an element, but not those behind its hull of competing phases."]}}